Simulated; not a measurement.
{"formula": "Ti3Ni2Ga4", "space_group": "C2/m", "property": "orbital make-up of the electronic states", "method": {"name": "r²SCAN, with Löwdin's projections of the states", "program": "our DFT code", "known_error": "In our tests on 61 crystals, our DFT code and VASP agreed within 0.05 eV on a centre and 1 point on a share nine times in ten, but another choice of orbitals often changes a share by 10 to 60% of itself, and typically moves a centre by 0.1 eV, or by 0.3 for an early metal's d and 0.7 for a metal's p."}, "notes": ["Our DFT code projects the states on free atoms' orbitals, made orthogonal by Löwdin's method, and our own script averages over energy, so counts and shares are approximate.", "A shell's centre is the mean energy of the middle 80% of its filled states, over all its element's atoms, and its marks are the means around their 10% and 90% points. Its count includes its share of the bonds, so a formally empty shell has one too.", "Energies are from the Fermi level, and states are counted down to −12 eV, or −17 for Ti 3d, Ga 4s and Ga 4p. A shell may have gaps between its marks, so its centre is a mean and needn't be a level. Weight in a distant band can pull a mark far out, and the centre too.", "Densities of states are of both spins, and are converged to about 5%, except beside narrow peaks and in dips. Those at the Fermi level are averaged over about 0.1 eV, so beside a steep edge they take in its tail.", "The rest of the states lies in shells that aren't named, such as most elements' outer s, or in no orbital, as between the atoms. Most metals' empty p shells aren't projected on, so their neighbours' counts and shares take in part of that weight."], "caution": "The crystal's structure or ground state is in some doubt; see the notes after the results.", "values": {"filled_shells": {"Ti 3d": {"electrons_per_atom": 2.9, "centre_eV": -1.91, "lower_mark_eV": -5.2, "upper_mark_eV": -0.4}, "Ni 3d": {"electrons_per_atom": 8.8, "centre_eV": -2.33, "lower_mark_eV": -3.5, "upper_mark_eV": -1.2}, "Ga 4s": {"electrons_per_atom": 1.1, "centre_eV": -7.23, "lower_mark_eV": -9.7, "upper_mark_eV": -3.2}, "Ga 4p": {"electrons_per_atom": 2.5, "centre_eV": -3.45, "lower_mark_eV": -7.6, "upper_mark_eV": -1.0}}, "states_at_the_fermi_level_per_eV_per_atom": 0.49, "mean_states_per_eV_per_atom_in_ranges_from_the_fermi_level": {"−1.5 to 0 eV": 0.64, "−0.3 to 0 eV": 0.44, "0 to 0.3 eV": 0.52, "0 to 1.5 eV": 0.82}, "shares_at_the_fermi_level_percent": {"Ti 3d": 64, "Ni 3d": 20, "Ga 4p": 11, "Ga 4s": 2, "the rest": 4}, "states_at_the_fermi_level_per_eV_per_atom_of_its_element": {"Ti 3d": 0.94, "Ni 3d": 0.44, "Ga 4s": 0.017, "Ga 4p": 0.12}}, "structure": {"cell": {"a": 9.211, "b": 4.17, "c": 7.746, "beta": 120.07}, "sites": [["Ti", "2a", 0, 0, 0], ["Ti", "4i", 0.3389, 0, 0.3291], ["Ni", "4i", 0.3918, 0, 0.723], ["Ga", "4i", 0.0848, 0, 0.4102], ["Ga", "4i", 0.3055, 0, 0.9629]], "relaxed_in": "r²SCAN", "starting_structure": "a calculated one from the Alexandria database"}, "ground_state": {"method": "r²SCAN", "program": "our DFT code", "energy_above_hull_meV_per_atom": 18, "magnetic_order": "ferromagnetic", "kind_of_order_is_decided_in_this_method": false}, "notes_on_the_results": {"notes": ["Within 1.5 eV of the Fermi level the density of states, per eV and atom and averaged over about 0.1 eV, is highest (1.05) at +1.15 eV. Within 1.5 eV of the Fermi level it is lowest (0.42) at −0.20 eV.", "The remaining notes are on the crystal's structure and ground state.", "The magnetic order is undecided, since the lowest states are too close to rank with confidence. DFT often gives a metal weak moments that the real one lacks, so this one's may not be real."]}, "run_times": {"this_property": ["Our DFT code, r²SCAN single point with density of states (9 atoms, 10×10×10 k-mesh, 18×18×18 k-mesh for the density of states, spin-polarised): 3.6 min on 16 vCPUs (AMD EPYC)."]}}